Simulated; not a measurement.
{"formula": "SrGa2As2O7", "space_group": "R32", "property": "Bader charges", "method": {"name": "r²SCAN, with Bader's analysis of the density", "program": "our DFT code", "known_error": "In our tests on over 100 crystals, our DFT code's and VASP's mean charges of an element differed by 0.01 e in the median, and by about 0.3 e at most, in perchlorates, where our DFT code's match a calculation with all the electrons."}, "notes": ["Sites are numbered by element in the order of the structure's list, and are given only where an element's atoms differ by 0.05 e or more.", "A Bader charge is not an oxidation state: in a salt it's usually smaller, and in an alloy it also counts how the atoms share the space.", "Our own script averages the atoms' charges, and gives any maximum of the density on a bond between two like atoms of a non-metal or metalloid to those atoms.", "The remaining notes are on the crystal's structure and ground state.", "The gap in r²SCAN is typically 20 to 30% too narrow, by our tests."], "structure": {"cell": {"a": 5.26, "c": 24.33}, "sites": [["Sr", "3a", 0, 0, 0], ["Ga", "6c", 0, 0, 0.4275], ["As", "6c", 0, 0, 0.231], ["O", "3b", 0, 0, 0.5], ["O", "18f", 0.0209, 0.4006, 0.9353]], "relaxed_in": "r²SCAN", "starting_structure": "a calculated one from the Open Quantum Materials Database"}, "values": {"mean_charges_e": {"Sr": 1.72, "Ga": 1.95, "As": 1.77, "O": -1.31}, "charges_of_unlike_sites_e": {"O1": -1.37, "O2": -1.3}, "mean_basin_volumes_Å3": {"Sr": 18.4, "Ga": 8.9, "As": 19.9, "O": 16.9}}, "ground_state": {"method": "r²SCAN", "program": "our DFT code", "energy_above_hull_meV_per_atom": 10, "magnetic_order": "none"}, "run_times": {"this_property": ["Our DFT code, r²SCAN single point with Bader charges (12 atoms, 196 k-points): 15 s on 4 vCPUs (AMD EPYC)."]}}